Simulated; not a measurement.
{"formula": "LaSbO4", "space_group": "P2_1/c", "property": "point defect", "of": {"defect": "Zr on La's site"}, "method": {"name": "r²SCAN supercell at one k-point, searched from several starting structures in PBEsol, corrected for its size, and set against HSE06's band edges", "program": "VASP 6.6.1, with our DFT code for the band edges and the permittivity, and pydefect 0.10.1 for the correction", "known_error": "Twenty donors' levels were 0.15 eV from measured ones on average, but the seven deeper than 0.1 eV were 0.4 off and the worst 1.4; formation energies were 0.5 eV off for Schottky and Frenkel pairs, nearly all in halides, and a like calculation of neutral oxygen vacancies was 0.8 eV off."}, "notes": ["Charges from +1 to −1 were calculated, in a supercell of 96 atoms whose images lie 10.8 Å apart. There, at one mean-value k-point, away from Γ, VASP relaxed eleven defect structures with PBEsol, and then, with r²SCAN, the best at each charge that the defect held. A relaxation stops, often at its first step in the second functional, once it is predicted to gain under 4 meV more in the first or 8 meV in the second, and that gain is counted. One that runs out of steps may have up to 50 meV left. The size correction (after Kumagai and Oba) uses a static permittivity of 12.4 to 18.3 by axis.", "Where Zr has a partly filled d or f shell, its levels are less sure, since r²SCAN misplaces such a shell.", "The remaining notes are on the crystal's structure and ground state.", "The gap in r²SCAN is typically 20 to 30% too narrow, by our tests."], "caution": "Some of these results are doubtful; see the notes after them.", "values": {"host_band_gap_eV": 4.96, "stable_charges": [1, -1], "further_charges_may_be_stable": true, "transition_levels": [{"charges": "+1/-1", "above_valence_band_eV": 3.77, "below_conduction_band_eV": 1.19}], "formation_energy_with_fermi_level_at_valence_band_top_eV": {"+1": -1.72, "-1": 5.83}, "formation_energy_with_fermi_level_in_mid_gap_eV": 0.76, "growth_for_these_energies": {"favours_the_defect": "most", "chemical_potentials_from_elements_at_0_K_eV": {"Zr": -7.08, "La": -6.75}, "in_equilibrium_with": ["solid ZrO₂ from the Materials Project", "solid LaSb₅O₁₂ from the Materials Project"]}}, "structure": {"cell": {"a": 5.421, "b": 5.095, "c": 13.672, "beta": 109.52}, "sites": [["La", "4e", 0.1553, 0.1994, 0.1638], ["Sb", "4e", 0.4189, 0.2485, 0.4306], ["O", "4e", 0.0877, 0.1244, 0.333], ["O", "4e", 0.2563, 0.5638, 0.4722], ["O", "4e", 0.3632, 0.0714, 0.5552], ["O", "4e", 0.4948, 0.1045, 0.8136]], "relaxed_in": "r²SCAN", "starting_structure": "a calculated one from the Materials Project"}, "ground_state": {"method": "r²SCAN", "program": "our DFT code", "energy_above_hull_meV_per_atom": 0, "magnetic_order": "none"}, "notes_on_the_results": {"notes": ["Aligned by the mean electrostatic potential, HSE06's valence-band top lies 0.78 eV below r²SCAN's, and its conduction-band bottom 0.34 eV above r²SCAN's, whose gap is 3.84 eV with the supercell's settings. These values leave out spin–orbit coupling, which hardly changes the ground state's gap. Unless it is said below, a deep level stays put while those edges move, so its depth changes by that edge's shift.", "The level (+1/−1) takes more than one electron at once, but there the charge 0 lies 0.09 eV higher with its electron self-trapped (and its self-interaction taken out), so near that a negative U isn't shown.", "At a charge of +1, it has 6 O at 2.10 to 2.30 Å, where La had 6 O at 2.39 to 2.54 Å. At a charge of −1, it has 6 O at 1.91 to 2.52 Å, where La had 6 O at 2.39 to 2.54 Å, and one O atom has moved 0.9 Å towards the defect's site.", "The following capture's numbers are only for information, and aren't settled, since one of its two states is never stable. At a charge of 0 the defect can capture a hole from the valence-band top, which frees 3.86 eV. The atoms then move, by 3.3 amu^½ Å in mass-weighted distance, and give 1.59 eV to phonons, so the emission peaks at 2.27 eV. Of that relaxation, 0.31 eV is the correction for the cell's size, mostly for the ions' polarisation beyond it. The motion and its forces are only those within the cell. By the forces that set off that motion, the phonons' mean energy is 60 meV, and so the Huang–Rhys factor is 26. That makes the band 0.73 eV wide at half its height in the cold, and 0.80 eV at 300 K. The two states' parabolas cross 0.81 eV up, which is the classical barrier to capture without light. Any error in HSE06's gap passes into these energies. This capture is at the level (+1/0), 3.86 eV above the valence-band top and 1.10 eV below the conduction-band bottom. That isn't among the levels above, since the state at a charge of 0 misses being stable by 0.09 eV where it comes nearest. In that state the electron traps itself. 31% of its orbital is on one Sb, with 47% in all on five O and 9% on one Zr nearby. The Sb's 6 bonds to O, of 1.97 to 2.04 Å, lengthen by between 0.05 and 0.23 Å.", "With the Fermi level at the valence-band top, the formation energy is 2.14 eV at a charge of 0. By these runs that charge is never stable.", "O₂ is taken as no richer than at 1000 K and 1 bar, and all else is at 0 K. With the Fermi level less than 1.72 eV above the valence-band top its energy is below zero, so it would form until it had pushed the Fermi level back.", "Only the nearest neighbours are listed, so longer bonds may be left out. HSE06 often makes so wide a gap too narrow, by a few tenths of an eV or, in the widest, by over 2 eV, so levels may lie further from one edge or both than is given, and one just inside the true gap may be missed. The edges' error also passes into the formation energies of charged states, and of those with a shallow or localised carrier.", "The remaining notes are on the crystal's structure and ground state.", "Only estimates put some other structures of this formula higher, so one may still be lower. They rest partly on a stored DFT result in ABINIT's r²SCAN, shifted by a fit to the scale of our DFT code's r²SCAN, and partly on a structure that a learned potential relaxed, and DFT didn't."]}, "run_times": {"this_property": ["Our DFT code, r²SCAN single point (24 atoms, 32 k-points): 17 s on 4 vCPUs (AMD EPYC).", "Our DFT code, HSE06 single point (24 atoms, 18 k-points): 1.7 min on 16 vCPUs (AMD EPYC).", "Our DFT code, r²SCAN single point with band energies (24 atoms, 60 k-points, bands at 4 k-points): 11 s on 16 vCPUs (AMD EPYC).", "Our DFT code, r²SCAN DFPT Γ-point phonons, permittivity and Born charges with their ground state (24 atoms, 32 k-points, further k-points of its own for the field's response): 80 s on 16 vCPUs (AMD EPYC).", "pydefect, finite-size charge corrections, 16 runs: 2 to 4 s each on 4 vCPUs (AMD EPYC), summing to 44 s.", "Its runs, timed or not, include those on the perfect crystal, and any on an element, but not those behind its hull of competing phases."]}}